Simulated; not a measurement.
{"property": "core-level binding energies and their shifts (XPS)", "surface": "Ge(100)-(2×1), with one H on each dimer atom", "species": "What this step leaves on the surface.", "step": "Ligand exchange on a hydrogen-ended face, on Ge(100)-(2×1), with one H on each dimer atom: InMe₃ binds at Ge–H and loses Me as CH₄", "equation": "Ge–H* + InMe₃ → Ge–InMe₂* + CH₄", "notation": "A star marks what is bound to the surface. Me is methyl.", "molecules": ["InMe₃, trimethylindium (TMIn)", "CH₄, methane"], "structure_from": "r²SCAN+rVV10 in our DFT code relaxed it, after a search with a learned potential. In that functional the step's energy is -1.49 eV, where a negative one is downhill. That doesn't show that the step occurs, and the product may have lower forms.", "series": ["Core levels after a step on several surfaces: InMe₃ binds at X–H and loses Me as CH₄, changing the surface", "Core levels after a step on Ge(100)-(2×1), with one H on each dimer atom: MMe₃ binds at Ge–H and loses Me as CH₄, changing the central atom M"], "slab": "The slab was cut from the bulk crystal, with 7 atomic layers and an H-capped back. The lowest 2 layers and their H are held. Here its cell has 56 Ge, 29 H, In and 2 C in all, on 1.28 nm², which makes 0.78 of the added species per nm².", "definition": "A binding energy is the energy that takes one electron out of that atom's core shell, with the other electrons relaxed and the nuclei held, as in the main line of an X-ray photoelectron spectrum (XPS). It counts from the clean face's vacuum level, with the substrate's own lines held where they are on the clean face, as spectra are aligned in practice. A measured spectrum counts from the sample's Fermi level, and so lies several eV lower, so it's the distances between the lines here, the substrate's included, that compare with one. A shift is this line less the other, so that a positive one is a higher binding energy. Its initial-state part is the change in the depth of the shell's Kohn–Sham level without a hole, and its final-state part is the rest, which is negative where the hole is better screened. Satellites, multiplets and vibrations are left out.", "method": "Plane-wave PAW DFT in VASP 6.6.1, in r²SCAN, HSE06 and PBEsol, all on that one structure, with a cutoff of 450 eV, real-space projectors, Gaussian smearing of 0.05 eV, a shifted 2×2 mesh, and the Coulomb kernel cut off across the vacuum. The PAW files are Ge_d, H, In_d and C. Each energy is the difference of two self-consistent total energies, with and without the hole (ΔSCF). The hole is spherical and has no spin, and the rest of the core is frozen. The runs have no spin. The electron leaves the slab. Our own classical correction turns the thin slab, with a hole in every cell, into a thick solid with one hole. It treats the hole as a charge in a layered dielectric (after Komsa and Pasquarello, Phys. Rev. Lett. 110, 095505, 2013), whose permittivity is the slab's own answer to a field in r²SCAN. With a hole the bands' fillings are held, with few or no empty bands, so VASP's warnings of too few bands and of their order are expected. The energy is minimised until a step gains under 3 meV, or for at most 16 steps (twice, if those still gain over 30), in PBEsol from the ground state's orbitals, and then in each other functional from the last one's. That aims at the state which grows out of the ground state, though where the hole pulls an empty level down, electrons can drift into it. Ge's 3d shell is in the valence, so a hole in its 3p shell stands in for one in 3d. HSE06 took one point of that mesh, plus r²SCAN's change from there to the whole mesh. Charges are Bader's, from critic2, and count the hole's own. They're only a rough guide to a shift, since a hole makes its atom's basin swell, and the border between two atoms of one element moves easily. So a species' gain of Bader electrons overstates what the hole draws from the slab, most of all where its atom is bonded to the surface. A bond here is a distance within about 0.4 Å of the sum of two covalent radii.", "scale": "The calculation gives only differences, so each functional is made to match one measured line of each element, which no shift depends on: In 3d5/2 at 443.9 eV from the Fermi level in indium (as given by the X-Ray Data Booklet), with HSE06 made to match r²SCAN on InMe3 gas instead; C 1s at 290.84 eV in CH4 gas (as given by Wang and Chong, 2025); Ge 3d5/2 at 36.85 eV in GeH4 gas (our estimate from the unresolved doublet's 36.9 eV in Perry and Jolly, 1973, on a later calibration). ", "known_errors": "Our lab check was on bare and ended faces of Si, Ge, diamond and SiC, small organic molecules on Si and Ge, and bare III–V faces. r²SCAN missed 31 measured shifts between two lines of one element in one sample by 0.12 eV on average, or 25% of their mean size (HSE06 by 0.12 eV and PBEsol by 0.14 eV), and by 0.6 at most, and had the right sign in 24 of the 25 of 0.2 eV or more. It missed 6 distances between lines of unlike elements by 0.17 eV on average, or 0.06% (HSE06 by 0.16 eV and PBEsol by 0.24 eV), and by 0.3 at most. In a change of those from one species or surface to another it missed by 0.23 eV, or 25% of the changes' mean size. That met our own marks. It had no case like this one, with such a species on this sort of substrate, so these values' errors may be larger. The scale of In is set in a metallic crystal, and carries over to other materials less well. On such scales r²SCAN's binding energies of gases were off from measurements by -0.1 to +0.1 eV for Sn, -1.2 to -0.3 eV for Ti, -1.1 to -0.3 eV for Cr, +0.3 to +0.4 eV for Fe and +0.2 to +0.9 eV for Co (at most 0.3%), and no other element was tested. A distance between such a line and another element's has that error too, and shifts between like compounds should be surer. On the molecules by which we chose the PAW files, r²SCAN's shifts differed on average from those of all-electron PySCF, whose whole core relaxes, by 0.04 eV for In (2%; 3 molecules; 0.08 eV in the final-state part alone), 0.05 eV for C (1%; 10 molecules; 0.03 eV in the final-state part alone) and 0.04 eV for Ge (1%; 5 molecules; 0.10 eV in the final-state part alone). In tests on a few insulators and semiconductors, a line moved by 0.03 eV on average and 0.16 at most with the holes twice as far apart, at the same coverage (21 holes, in PBEsol); by 0.03 eV on average and 0.10 at most with a thicker slab (9 holes, in PBEsol); by 0.01 eV on average and 0.08 at most with a finer k-mesh (15 holes, in PBEsol); by 0.03 eV on average and 0.13 at most with a cutoff of 600 eV and exact projectors (9 holes, in r²SCAN). No shift of a surface species from a free molecule was checked against measurements, and such a one also has the error of the face's vacuum level. The lines are for this coverage, and include the field of the species in the other cells. In three PBEsol tests outside metals, a quarter of the coverage moved a line by 0.14 to 0.37 eV, or 14 to 27% of the species' change to the vacuum level. A line also depends on its structure: bonds 0.02 Å shorter moved one molecule's Hf 4f by 0.22 eV.", "substrate": {"about": "Its own lines are of a hole on one atom near the clean slab's middle, which is only 4 Å under its outermost atoms, moved by their initial-state shifts to the mean of that element's atoms there.", "binding_energy_eV": {"Ge 3d5/2": {"r²SCAN": 33.66, "HSE06": 33.71, "PBEsol": 33.7}}, "standard_deviation_of_those_atoms'_levels_in_r²SCAN_eV": {"Ge": 0.12}, "electronic_permittivity_in_the_slab's_middle_in_r²SCAN": 14.0, "change_of_the_vacuum_level_from_the_clean_face's_in_r²SCAN_eV": -0.33}, "lines": [{"line": "In 3d5/2", "atom": "In1", "which_is": "In in C2H6In, bonded to 2 C, and to Ge of the surface", "atoms_like_it_with_itself": 1, "bond_lengths_ang": {"C": [2.16, 2.16], "surface Ge": [2.64]}, "height_over_the_clean_face's_outermost_heavy_atom_ang": 2.1, "binding_energy_eV": {"r²SCAN": 449.19, "HSE06": 449.21, "PBEsol": 449.11}, "shifts": [{"from": "free InMe3's In bonded to 3 C", "eV": {"r²SCAN": -1.31, "HSE06": -1.29, "PBEsol": -1.4}, "initial-state_part_in_r²SCAN_eV": 0.9, "final-state_part_in_r²SCAN_eV": -2.21}], "in_r²SCAN": {"bader_charge_without_and_with_the_hole_e": [1.0, 1.18], "species'_gain_of_bader_electrons_with_the_hole": 0.56, "correction_for_the_hole's_images_already_included_eV": 2.49}}, {"line": "C 1s", "atom": "C2", "which_is": "C in C2H6In, bonded to 3 H and In", "atoms_like_it_with_itself": 2, "bond_lengths_ang": {"H": [1.09, 1.09, 1.09], "In": [2.16]}, "height_over_the_clean_face's_outermost_heavy_atom_ang": 2.7, "binding_energy_eV": {"r²SCAN": 288.24, "HSE06": 288.28, "PBEsol": 288.32}, "shifts": [{"from": "free InMe3's C bonded to 3 H and In", "eV": {"r²SCAN": -1.11, "HSE06": -1.11, "PBEsol": -1.16}, "initial-state_part_in_r²SCAN_eV": 0.62, "final-state_part_in_r²SCAN_eV": -1.73}], "in_r²SCAN": {"bader_charge_without_and_with_the_hole_e": [-0.36, -1.2], "species'_gain_of_bader_electrons_with_the_hole": 0.32, "correction_for_the_hole's_images_already_included_eV": 2.73}}, {"line": "Ge 3d5/2", "atom": "Ge3", "which_is": "surface Ge bonded to 3 Ge, and to In of the species", "atoms_like_it_with_itself": 1, "bond_lengths_ang": {"Ge": [2.46, 2.46, 2.52], "species In": [2.64]}, "height_over_the_clean_face's_outermost_heavy_atom_ang": 0.1, "binding_energy_eV": {"r²SCAN": 33.44, "HSE06": 33.51, "PBEsol": 33.52}, "shifts": [{"from": "the substrate's own line", "eV": {"r²SCAN": -0.22, "HSE06": -0.19, "PBEsol": -0.19}, "initial-state_part_in_r²SCAN_eV": -0.26, "final-state_part_in_r²SCAN_eV": 0.04}], "in_r²SCAN": {"bader_charge_without_and_with_the_hole_e": [-0.17, -0.47], "correction_for_the_hole's_images_already_included_eV": 2.29}}], "agreement_of_the_functionals": {"shifts_whose_sign_they_agree_on": 3, "shifts_whose_sign_they_disagree_on": 0, "their_mean_span": "0.06 eV, or 7% of the shifts' mean size"}, "clean_face's_top_atoms'_binding_energies_in_r²SCAN_eV": ["Ge bonded to H and 3 Ge, 0.0 Å deep: 33.81", "Ge bonded to 4 Ge, 1.3 Å deep: 33.65"], "structure": {"about": "In Å, with z along the outward normal. The atoms with lines are numbered, and the rest of the species and the slab's nearest atoms follow.", "cell_ang": [[11.313, 0.0, 0.0], [0.0, 11.313, 0.0], [0.0, 0.0, 23.0]], "atoms": ["In1 0.00 0.00 0.00", "C2 0.84 1.89 0.62", "Ge3 1.25 -1.24 -1.97", "C -1.89 -0.85 0.62", "H -2.48 -1.07 -0.27", "H -2.44 -0.15 1.25", "H -1.73 -1.79 1.16", "H 1.07 2.49 -0.26", "H 0.13 2.44 1.25", "H 1.77 1.73 1.17", "Ge -0.53 -2.24 -3.35", "Ge 2.25 0.54 -3.35", "Ge 3.03 -3.02 -2.04", "H 0.61 -6.24 -0.63", "H 6.25 -0.59 -0.63", "H -1.90 -3.74 -0.64", "H 3.75 1.91 -0.64", "H -2.19 2.21 -0.64", "H 3.43 -3.42 -0.61", "Ge 5.89 -0.22 -2.07", "Ge 0.23 -5.87 -2.08"]}, "run_times": ["the ground state of a slab in VASP, in PBEsol and then r²SCAN, with its answer to a field (88 atoms): 984 s on 16 vCPUs (AMD EPYC).", "the ground state of a slab in VASP, in PBEsol and then r²SCAN and then HSE06 (88 atoms): 2,377 s on 16 vCPUs (AMD EPYC).", "a core hole of a slab in VASP, in PBEsol and then r²SCAN, 3 runs (88 atoms): 575 to 688 s each on 16 vCPUs (AMD EPYC, Intel Xeon).", "a core hole of a slab in VASP, in PBEsol and then r²SCAN and then HSE06, 3 runs (88 atoms): 1,265 to 2,006 s each on 16 vCPUs (AMD EPYC, Intel Xeon)."]}